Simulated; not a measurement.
{"formula": "LiBaPt2Sn2", "space_group": "P-3m1", "property": "orbital make-up of the electronic states", "method": {"name": "r²SCAN, with Löwdin's projections of the states", "program": "our DFT code", "known_error": "In our tests on 61 crystals, our DFT code and VASP agreed within 0.05 eV on a centre and 1 point on a share nine times in ten, but another choice of orbitals often changes a share by 10 to 60% of itself, and typically moves a centre by 0.1 eV, or by 0.3 for an early metal's d and 0.7 for a metal's p."}, "notes": ["Our DFT code projects the states on free atoms' orbitals, made orthogonal by Löwdin's method, and our own script averages over energy, so counts and shares are approximate.", "A shell's centre is the mean energy of the middle 80% of its filled states, over all its element's atoms, and its marks are the means around their 10% and 90% points. Its count includes its share of the bonds, so a formally empty shell has one too.", "Energies are from the Fermi level, and states are counted down to −12 eV, or −17 for Ba 5p, Sn 5s and Sn 5p. A shell may have gaps between its marks, so its centre is a mean and needn't be a level. Weight in a distant band can pull a mark far out, and the centre too.", "Densities of states are of both spins, and are converged to about 5%, except beside narrow peaks and in dips. Those at the Fermi level are averaged over about 0.1 eV, so beside a steep edge they take in its tail.", "The rest of the states lies in shells that aren't named, such as most elements' outer s, or in no orbital, as between the atoms. Most metals' empty p shells aren't projected on, so their neighbours' counts and shares take in part of that weight.", "The empty d shell of Ba is projected on for the shares, and not for the counts.", "The d shell of Ba is wide enough to take in part of the neighbours' states, so its weight at the Fermi level can be too high.", "These states are calculated without spin–orbit coupling, which would split Ba 5p, Pt 5d and Sn 5p."], "values": {"filled_shells": {"Ba 5p": {"electrons_per_atom": 6.0, "centre_eV": -13.7, "lower_mark_eV": -13.9, "upper_mark_eV": -13.5}, "Pt 5d": {"electrons_per_atom": 9.2, "centre_eV": -3.2, "lower_mark_eV": -4.5, "upper_mark_eV": -2.0}, "Sn 5s": {"electrons_per_atom": 1.5, "centre_eV": -7.59, "lower_mark_eV": -9.3, "upper_mark_eV": -2.2}, "Sn 5p": {"electrons_per_atom": 3.0, "centre_eV": -3.02, "lower_mark_eV": -5.6, "upper_mark_eV": -0.4}}, "states_at_the_fermi_level_per_eV_per_atom": 0.52, "mean_states_per_eV_per_atom_in_ranges_from_the_fermi_level": {"−1.5 to 0 eV": 0.44, "−0.3 to 0 eV": 0.48, "0 to 0.3 eV": 0.47, "0 to 1.5 eV": 0.41}, "shares_at_the_fermi_level_percent": {"Sn 5p": 48, "Pt 5d": 20, "Ba 5d": 17, "Sn 5s": 3, "the rest": 12}, "states_at_the_fermi_level_per_eV_per_atom_of_its_element": {"Ba 5d": 0.54, "Pt 5d": 0.32, "Sn 5s": 0.042, "Sn 5p": 0.75}}, "structure": {"cell": {"a": 4.607, "c": 7.773}, "sites": [["Li", "1a", 0, 0, 0], ["Ba", "1b", 0, 0, 0.5], ["Pt", "2d", "1/3", "2/3", 0.1801], ["Sn", "2d", "1/3", "2/3", 0.8281]], "relaxed_in": "r²SCAN", "starting_structure": "a calculated one from the Alexandria database"}, "ground_state": {"method": "r²SCAN", "program": "our DFT code", "energy_above_hull_meV_per_atom": 7, "magnetic_order": "none"}, "notes_on_the_results": {"notes": ["Within 1.5 eV of the Fermi level the density of states, per eV and atom and averaged over about 0.1 eV, is highest (0.52) at the Fermi level. Within 1.5 eV of the Fermi level it is lowest (0.34) at −0.65 eV."]}, "run_times": {"this_property": ["Our DFT code, r²SCAN single point with density of states, 2 runs (6 atoms, 405 k-points, 2,601-point k-mesh for the density of states): 15 to 27 s each on 16 vCPUs (Intel Xeon).", "Of these, the runs added for the analysis of the shells (methods run: r²SCAN) used 7.2 vCPU-minutes.", "Of these, the runs added for the analysis of the Fermi level (methods run: r²SCAN) used 4.0 vCPU-minutes.", "A calculation may also rest on runs that weren't added for it."]}}